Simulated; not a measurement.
{"formula": "Rb3LiZn2F8", "space_group": "P-3m1", "property": "band gap", "method": {"name": "HSE06, without phonons or spin–orbit coupling, but for the values that name the coupling", "program": "dft"}, "structure": {"cell": {"a": 5.837, "c": 7.706}, "sites": [["Rb", "1a", 0, 0, 0], ["Rb", "2d", "1/3", "2/3", 0.359], ["Li", "1b", 0, 0, 0.5], ["Zn", "2d", "1/3", "2/3", 0.7769], ["F", "2d", "1/3", "2/3", 0.0168], ["F", "6i", 0.1631, 0.8369, 0.6686]], "relaxed_in": "r²SCAN", "starting_structure": "a calculated one from the Alexandria database"}, "values": {"band_gap_eV": 7.24, "gap_type": "direct", "valence_top_at": "Γ", "conduction_bottom_at": "Γ", "least_direct_gap_eV": 7.24, "band_gap_with_spin_orbit_eV": 7.23}, "ground_state": {"method": "r²SCAN", "program": "dft", "energy_above_hull_meV_per_atom": 83, "band_gap_eV": 5.67, "magnetic_order": "none"}, "notes_on_the_results": {"notes": ["The gap with spin–orbit coupling is HSE06's, less the 0.01 eV that the coupling takes from the gap in r²SCAN on this structure."], "on_the_method": {"known_error": "In our tests on 19 halides to which it gave over 6 eV, HSE06 was 2 eV narrower than the measured gap on average."}}, "run_times": {"this_property": ["HSE06 single point with band energies (14 atoms, 36 k-points, bands at 3 k-points): 22 s on 16 vCPUs (Intel Xeon).", "r²SCAN+SOC single point with band energies (14 atoms, 48 k-points, with a search for the band edges over many further k-points): 13 s on 16 vCPUs (Intel Xeon).", "Together these used 9.3 vCPU-minutes.", "Of these, the runs added for a study of the band edges with spin–orbit coupling (methods run: r²SCAN+SOC) used 3.5 vCPU-minutes.", "A calculation may also rest on runs that weren't added for it."]}}